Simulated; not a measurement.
{"step": "Al(C2H5)3* → Al(C2H5)2* + C2H5*", "covered_by": "C2H5*, 5 in the cell, or 5.3 a nm²", "face": "NiAl(110)", "about": "Part of a network of reactions for the thermal atomic layer deposition of NiAl on itself. The slab was cut from the crystal at rev-vdW-DF2's lattice (a = 2.881 Å), and is 6.2 Å thick, with its lowest 50% of atoms held and Al and Ni outermost. In rev-vdW-DF2 it had the lowest surface energy of 8 endings of 5 low-index faces that aren't polar, each in its smallest cell, at chemical potentials midway between those of the film's equilibria with its two neighbouring solids. In rev-vdW-DF2's tests of this slab with Cl, CO and an adatom, a finer k-mesh than the energies' moved an energy of adsorption by up to 0.02 eV (1.2%), a wider cell (where the site was the same) by 0.01 eV (1.1%), and more held layers by 0.04 eV (2.9%), where the percentages are of those energies' mean size.", "method": "Plane-wave PAW DFT in our DFT code. rev-vdW-DF2 made the structures and vibrations, from starts that learned potentials proposed, and r²SCAN+rVV10, optB88-vdW and RPBE are single points on those structures. optB88-vdW is close kin to rev-vdW-DF2, so their agreement shows little. RPBE has no dispersion, so it binds large fragments too weakly, to the slab and to each other. A star marks what is adsorbed. Energies are electronic, with no zero-point energy unless they say so. PET-MAD ran with D3 dispersion. The slab is Al32Ni32, with its lowest 32 atoms held, in a cell of 0.94 nm² by 27.5 Å, with a dipole correction. Its k-mesh is 2×2 shifted for structures and 3×3 for energies, which are extrapolated from a Gaussian smearing of 0.2 eV. Each energy had a search for lower electronic states. rev-vdW-DF2's also tested for a magnet, and the other methods have spin only where it found one. In a bond or a structure the slab's atoms are marked (s) and the layer's (l), and z is from the slab's highest atom under the layer alone. Atoms count as bonded within 1.22 times the sum of their covalent radii plus 0.1 Å, and hollows of different stacking aren't told apart. Wavenumbers are with the slab held still, so by the reduced mass the stretch of a bond to one of its atoms is too low, by up to about half where that atom is much the lighter. The layer is held still too, so the stretch of a heavy atom's bond to one of its light atoms can be several times too low. The layer's copies are spectators, and whatever the equation names is added to them. Every structure has that same count, which stay whole on the slab but are arranged anew, and its energy is taken against the layer alone, as its own search arranged it, which needn't be the lowest way. What is added can squeeze the spectators into the rest of a small cell, which can cost more than on a wide face at this coverage. Only a metal atom that is added, bare or in a complex, may bond to spectators, and not if one of its ligands is their like. Any other bond to one counts as another species, and so as another step. Whether such a layer would form, or last at a process's temperature, isn't tested here. Each reactant and product is at its lowest found, in a cell of its own with the whole layer. But Al(C2H5)3* was sought by landing the free molecule, so a lower form may lie behind a barrier. A path may pass through such a form, and the values still count from the given one.", "the_layer_alone_in_rev-vdW-DF2": {"copies_by_their_bonds": {"C to 1 Al": 4, "C to 1 Al and 1 Ni": 1}}, "search": "The learned potential PET-MAD began 18 scans and 40 guesses with the bonds half made, tried tops in 112 further arrangements of the spectators, and refined the lowest. DFT tried 2 of its lowest paths, and a lower one may exist. Moves between sites, of the spectators too, are taken to be faster than the step.", "known_errors": ["Against 15 barriers of small molecules on Ru, Rh, Ir and NiAl, derived from measurements (three are those of functionals that match molecular beams, one of them RPBE), the mean absolute error was 0.41 eV (46% of the mean size) in rev-vdW-DF2, 0.50 (55%) in r²SCAN+rVV10, 0.35 (39%) in optB88-vdW and 0.16 (18%) in RPBE. On average rev-vdW-DF2 put the 7 from the gas 0.56 eV (77%) too low, the 5 splittings on the surface 0.29 eV (31%) too low and the 3 recombinations 0.28 eV (22%) too high. In rev-vdW-DF2, 29 differences between them of over 0.2 eV (0.87 on average) were 58% off, and 86% had the right sign. So rev-vdW-DF2 missed our pass mark (0.2 eV and 25%, with differences under 50% off and 85% right in sign). RPBE met it. Trends between faces are barely tested. No measured case had a halogen, a precursor or a large ligand, or was on Mo or a silicide.", "In all 26 whole reactions that were checked against tabulated enthalpies (of metal halides, carbonyls and RuO₄), all four methods put the way from the gaseous precursor to the film too far uphill, by a mean 1.6 to 1.9 eV a molecule (47% to 57% of the mean size). Their spread doesn't show this error, and how it's shared among the steps is unknown.", "That check is of clean faces. Among spectators only two values were checked, water's binding among O on Ru and CO's barrier to burning among O on Rh (with 0.44 of a layer, against the measured 0.5), and the mean absolute error was 0.18 eV (20% of the mean size) in rev-vdW-DF2, 0.33 (37%) in r²SCAN+rVV10, 0.18 (21%) in optB88-vdW and 0.27 (30%) in RPBE. These are too few for a pass.", "A lower arrangement may exist. A fragment that is no step's reactant has seldom had such a start.", "Of 161 random states and tops on covered faces, a search twice as long from another seed found one lower by over 0.1 eV for 29 (18%), by 1.12 eV at most, and only a higher one for 25. It found one for 1 of the 2 that had none.", "In 14 random cases with no spin in the narrower cells, VASP's r²SCAN+rVV10 gave the saddles' heights over their two ends within 0.008 eV of this program's on average (1.0% of their mean size), and 0.04 eV at worst."], "outcome": "The top is a saddle that was converged on DFT's forces, with a negative curvature along its mode. DFT relaxations from its two sides gave the structures before and after it. Those could stop at 0.05 eV/Å, so either may be a shelf and no true minimum.", "top_above_the_reactants_eV": {"covered": {"r²SCAN+rVV10": 1.57, "optB88-vdW": 1.98, "RPBE": 3.74}, "clean": {"r²SCAN+rVV10": 0.19, "optB88-vdW": 0.27, "RPBE": 0.26}}, "top_above_the_free_molecule_eV": {"covered": {"r²SCAN+rVV10": 0.88, "optB88-vdW": 1.11, "RPBE": 4.04, "signs": "agree"}, "clean": {"r²SCAN+rVV10": -1.18, "RPBE": 0.42}}, "rise_of_the_top_from_the_clean_face_eV": {"r²SCAN+rVV10": 2.06, "optB88-vdW": 2.09, "RPBE": 3.61, "signs": "agree"}, "rates": {"about": "By transition-state theory, at kT/h over the highest in free energy of the top and the two sides, with no tunnelling, diffusion or count of equivalent paths. Where two fragments meet, a constant is per site, and is to be multiplied by both coverages. The adsorbate's atoms vibrate harmonically on a rigid slab, with imaginary modes and those under 50 cm⁻¹ raised to that, which understates the entropy of what is loosely bound. They leave out the layer's own vibrations and the entropy of its arrangements. The products apart have no energy here, so no rise to them is counted.", "°C": [200, 300, 400], "forward": {"rev-vdW-DF2_zero_point_change_to_the_top_eV": 0.05, "rev-vdW-DF2_prefactor_over_the_top_at_300_°C_per_s": "3.7e+09", "log10_rate_constant_per_s": {"rev-vdW-DF2": [-10.0, -6.7, -4.3], "r²SCAN+rVV10": [-7.6, -4.7, -2.6], "optB88-vdW": [-12.1, -8.3, -5.7], "RPBE": [-30.8, -23.8, -18.9], "range": [23.2, 19.1, 16.3], "range_without_RPBE": [4.5, 3.6, 3.1]}}, "from_the_gas": {"about": "Of an ideal gas that is trapped at every collision, and then either leaves or takes this step, on 15 sites a nm². It assumes a free way to where the path begins, which may be a ready hole in the layer, so the real chance may be orders of magnitude lower.", "collisions_per_site_and_s_at_10_Pa": [7600.0, 6900.0, 6300.0], "log10_chance_per_collision_if_the_way_in_is_free": {"rev-vdW-DF2": [-21.5, -19.1, -17.4], "r²SCAN+rVV10": [-18.7, -16.8, -15.4], "optB88-vdW": [-21.1, -18.8, -17.1], "RPBE": [-52.3, -44.5, -39.1], "range": [33.6, 27.7, 23.7], "range_without_RPBE": [2.8, 2.3, 2.0]}}}, "in_rev-vdW-DF2": {"apart": {"Al(C2H5)3*": "it lies clear of the slab"}, "along_the_path": {"before": {"eV_against_the_top_on_the_structures_mesh": -0.25, "parting_Al1–C16_Å": 2.03, "bonded": "no bond to the slab"}, "top": {"eV_against_the_top_on_the_structures_mesh": 0.0, "parting_Al1–C16_Å": 2.61, "bonded": "Al to 1 Al and 1 Ni; C to 1 Al"}, "after": {"eV_against_the_top_on_the_structures_mesh": -0.03, "parting_Al1–C16_Å": 3.15, "bonded": "Al to 1 Ni; C to 1 Al"}}, "at_the_top": {"bonds_to_the_slab_Å": {"Al1–Ni(s)": [2.44], "Al1–Al(s)": [2.96], "C16–Al(s)": [2.17]}, "own_bonds_Å": {"Al1–C2": 2.02, "C2–C5": 1.53, "Al1–C9": 2.02, "C9–C12": 1.53, "C16–C19": 1.54}, "bader_charge_e": -0.12, "bader_charges_e": {"Al1": 2.01, "C2": -0.62, "C5": 0.03, "C9": -0.62, "C12": 0.03, "C16": -0.7, "C19": 0.03}, "work_function_eV": {"the_layer_alone": 4.17, "with_it": 4.1}, "wavenumbers_cm-1": "88i 91 98 112 127 139 159 167 179 194 204 211 232 240 256 277 283 339 347 463 510 541 568 603 896 898 911 935 943 946 976 986 990 1147 1150 1171 1211 1215 1230 1352 1358 1360 1370 1381 1397 1439 1440 1447 1449 1453 1457 2868 2897 2900 2909 2919 2924 2961 2985 2989 2997 2999 3008 3028 3034 3039", "to_the_nearest_spectators_Å": ["H10–H(l) 1.82", "H6–H(l) 2.08", "H4–H(l) 2.25"]}}, "notes": ["Al(C2H5)3* is bound differently on the clean face (Al to 2 Al and 2 Ni; C to 1 Al), so the two faces' values are of unlike states.", "In RPBE the reactant lies above the free molecule at this structure, so barriers and rates from that state mean little there."], "doubts": ["Some of these results are doubtful; see the notes after them."], "notes_on_the_results": {"doubts": ["In rev-vdW-DF2 2 of 5 starts of Al(C2H5)3* didn't stay as they were. The lowest of those became Al(C2H5)2* + C2H5*, 1.29 eV above the given state, which may be short-lived."]}, "run_times": ["a search for a fragment's layers with the learned potential PET-MAD (148 atoms): 3,799 s on 16 vCPUs (AMD EPYC).", "anneals by molecular dynamics, and relaxations with a learned potential, and not DFT (99 atoms): 113 s on one shared H100.", "relaxations with a learned potential, and not DFT (99 atoms): 2 s on one shared H100.", "rev-vdW-DF2 relaxation of a slab in our DFT code, 5 runs (99 atoms): 65 to 168 s each on 16 vCPUs (AMD EPYC).", "rev-vdW-DF2 single point on a slab in our DFT code, with a search for lower electronic states, 4 runs (99 to 121 atoms): 28 to 274 s each on 16 vCPUs (AMD EPYC, Intel Xeon).", "a search for a fragment's poses with the learned potential PET-MAD (86 atoms): 946 s on 16 vCPUs (AMD EPYC).", "a search for a step's saddles with the learned potential PET-MAD, 2 runs (86 to 121 atoms): 812 to 2,107 s each on 16 vCPUs (AMD EPYC).", "a search for a fragment's poses among spectators with the learned potential PET-MAD (121 atoms): 1,818 s on 16 vCPUs (AMD EPYC).", "rev-vdW-DF2 search for a saddle and its ends in our DFT code, with the learned potential PET-MAD choosing the steps (121 atoms): 425 s on 16 vCPUs (AMD EPYC).", "r²SCAN+rVV10 single point on a slab in our DFT code, with a search for lower electronic states, 2 runs (99 to 121 atoms): 119 to 262 s each on 16 vCPUs (AMD EPYC).", "optB88-vdW single point on a slab in our DFT code, with a search for lower electronic states, 2 runs (99 to 121 atoms): 45 to 53 s each on 16 vCPUs (AMD EPYC).", "RPBE single point on a slab in our DFT code, with a search for lower electronic states, 2 runs (99 to 121 atoms): 39 to 47 s each on 16 vCPUs (AMD EPYC, Intel Xeon).", "rev-vdW-DF2 force constants of an adsorbate by finite differences in our DFT code, 4 runs (121 atoms): 559 to 942 s each on 16 vCPUs (AMD EPYC, Intel Xeon)."]}